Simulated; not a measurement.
{"property": "migration barrier of a dopant or an impurity", "host": "La2O3", "host_structure": "hexagonal", "guest": "N", "defect": "interstitial N", "charge": 3, "unpaired_electrons": 0, "choice_of_charge": "A rough first look in r²SCAN tried the charges +3, +1, −1 and −3. This one was taken as the lowest of those over part of the gap. It needn't be the stable one at a given Fermi level.", "definition": "The highest point of the lowest path that was found on which the guest can travel without end in at least one direction, counted from the defect's lowest form (a form is a relaxed local minimum), at a fixed charge and spin. As for diffusion in equilibrium, the path needn't pass through that form, though a guest that starts there has to get out of it first. The guest may take a host atom's site while that atom stays beside it (within 3.3 Å for the lowest form, unless the path has a lower one, and about 4.7 Å on the way, or 0.3 Å more in the larger cell). It leaves out the energy to form the defect, and any trapping at others.", "method": "Plane-wave PAW DFT in our DFT code, on the host's r²SCAN lattice, with the supercell fixed and all atoms free. Forms were relaxed from many starts and joined by climbing-image elastic bands, in r²SCAN at 420 eV, in 90 sites with one mean-value k-point. The search then went on from its low forms and hops in 240 sites with the Γ point. In all it took 130 relaxations and 82 bands in r²SCAN. r²SCAN's barrier is from single points on the deciding structures, at 520 eV with one mean-value k-point. HSE06's adds to each of those the change from r²SCAN to HSE06 in the 90-site cell, where both relaxed the forms and the bands. HSE06 had no search of its own. The barrier has no spin polarisation. Single points at 420 eV, with the searches' k-points, then tested the lowest form and the highest saddle against r²SCAN's triplet and, if that lay under 2.5 eV above, against a start with opposite spins. Warnings about magnetism can come from those. A charged cell has a uniform background, and no correction, which would nearly cancel in a barrier. There is no zero-point, thermal, spin–orbit or added dispersion term.", "known_errors": "Against measured barriers of interstitials, r²SCAN missed 13 in covalent semiconductors, mostly silicon, by 0.11 eV on average (at worst 0.75 too low); 5 of H, Li and He in TiO₂, SnO₂ and In₂O₃ by 0.42 eV on average (at worst 1.15 too low); and 10 loosely measured ones, most in nitrides, by 0.43 eV on average (at worst 1.15 too low). HSE06 did about as well. None was of a halogen or in HfO₂, ZrO₂ or Al₂O₃, and a measured barrier can include trapping or be along a harder direction. The search can miss a lower form or path. A second one, with other random starts and twice the effort, moved 3 of 97 barriers by over 0.1 eV. VASP, on the same structures, came within 0.02 eV of 18 r²SCAN barriers of closed-shell defects in hosts with a gap, on average, and 0.11 at worst.", "migration_barrier_eV": {"r2SCAN": 0.56, "HSE06": 0.49}, "r2SCAN_barrier_is_for_travel": "within the (0 0 1) plane", "directions": {"about": "These are r²SCAN's as relaxed, and those by extent count from form A. Directions and planes are in the conventional cell, and stand for their equivalents, which together may span more dimensions than one path does. All but the lowest had a lighter search, and so are upper bounds.", "r2SCAN_barriers_by_extent_of_travel_eV": {"within the (0 0 1) plane": 0.56, "in all three dimensions": 1.86}}, "path": {"about": "Structures and energies here are r²SCAN's as relaxed, before the final single points, and energies count from form A. A letter stands for all of a form's copies by symmetry, and a hop may be taken either way. Up to five of the lowest forms are listed, with those on the path. Other atoms than those named may lie well off their sites.", "forms": {"A": {"r2SCAN_energy_eV": 0.0, "is": "N between the sites. Nearest to the guest are 2 O at 1.28 Å."}, "B": {"r2SCAN_energy_eV": 0.22, "is": "N between the sites. Nearest to the guest are 2 O at 1.26 Å."}, "C": {"r2SCAN_energy_eV": 0.5, "is": "N 0.8 Å from a site of O. Nearest to the guest are 2 O at 1.25 to 1.28 Å."}, "D": {"r2SCAN_energy_eV": 0.52, "is": "N between the sites. Nearest to the guest are 3 O at 1.41 to 1.44 Å."}, "E": {"r2SCAN_energy_eV": 0.54, "is": "N between the sites. Nearest to the guest are 2 O at 1.28 to 1.29 Å."}}, "hops": [{"hop": 1, "between": ["A", "B"], "largest_moves": "N by 0.9 Å", "r2SCAN_energies_along_it_eV": [0.0, 0.08, 0.3, 0.25, 0.22]}, {"hop": 2, "between": ["A", "A"], "largest_moves": "N by 1.1 Å", "r2SCAN_energies_along_it_eV": [0.0, 0.1, 0.56, 0.53, 0.3, 0.06, 0.0], "is_the_highest": true}], "a_sequence_of_hops_that_repeats": [1, 1, 2], "at_the_highest_saddle": "Nearest to the guest are 2 O at 1.36 to 1.37 Å and 1 O at 1.66 Å."}, "r2SCAN_as_relaxed_by_sites_in_the_supercell_eV": {"90": 0.54, "240": 0.56, "90, for the larger cell's form and saddle": 0.54}, "structures": {"about": "The cells are the host's r²SCAN ones. The atoms are those within 4.5 Å of the guest, in Å from it, as r²SCAN relaxed them. The saddle needn't lie beside the lowest form.", "space_group": "P-3m1 (164)", "conventional_cell_ang": [[3.936, 0.0, 0.0], [-1.968, 3.408, 0.0], [0.0, 0.0, 6.124]], "supercell_ang": [[15.743, 0.0, 0.0], [-7.872, 13.634, 0.0], [0.0, 0.0, 18.372]], "lowest_form": ["N 0.00 0.00 0.00", "O -0.73 -0.79 0.68", "O -0.71 0.80 -0.70", "O 1.03 -2.29 -0.96", "O 1.03 2.31 0.94", "La -0.85 1.45 2.13", "La -0.85 -1.43 -2.15", "La 1.24 -2.33 1.57", "La 1.24 2.35 -1.60", "O 1.15 -0.01 3.03", "O 1.15 0.03 -3.06", "O 3.11 -1.14 0.85", "O 3.11 1.16 -0.87", "O -2.64 2.27 0.89", "O -2.65 -2.26 -0.92", "La 3.06 1.14 1.54", "La 3.06 -1.12 -1.57", "La -2.82 -2.29 1.55", "La -2.82 2.31 -1.58", "O -2.71 -0.04 2.97", "O -2.71 0.06 -3.00", "O -0.79 -3.17 2.90", "O -0.79 3.19 -2.92"], "highest_saddle": ["N 0.00 0.00 0.00", "O -0.98 -0.61 0.72", "O 0.54 -0.96 -0.80", "O -0.85 1.11 -0.89", "La -1.02 1.78 1.65", "La 1.07 -1.84 1.73", "La -1.31 -0.73 -2.36", "O 0.88 2.83 0.74", "O 2.89 -0.70 0.75", "O 0.95 0.52 2.94", "La 0.95 2.77 -1.71", "O 2.88 1.64 -1.02", "La 2.95 -0.59 -1.73", "O 0.96 0.53 -3.36", "La 2.84 1.61 1.40", "O -3.00 -1.75 -1.14", "La -3.07 -1.79 1.37", "O 0.95 -3.88 0.63", "O -2.92 2.75 0.69", "O -2.96 0.49 2.86", "O -1.03 -2.86 2.85", "O -0.98 -2.98 -3.15", "La -3.05 2.77 -1.72", "O -3.10 0.58 -3.19"]}, "warnings_in_any_run_including_those_set_aside": {"cutoff_below_recommended": "The cutoff of 420 eV is below the recommended 500 eV.", "neb_end_point": "The last end point is at least 0.460 eV higher than another geometry on the same side of the energy maximum, so the barrier from this end point is underestimated.", "barrier_in_doubt": "The path is highest at an end point, so it has no barrier, to the accuracy of force_tolerance.", "lost_moment": "An atom or the cell lost its initial magnetic moment."}, "run_times": ["a first look at one charge, with several r²SCAN relaxations side by side, in our DFT code (91 atoms): 503 s on 16 vCPUs (AMD EPYC).", "a stretch of the search, which is many r²SCAN relaxations and elastic bands, in our DFT code, 4 runs (91 to 241 atoms): 1,698 to 6,603 s each on 16 vCPUs (AMD EPYC).", "r²SCAN single point, in our DFT code, 2 runs (91 atoms): 34 to 36 s each on 16 vCPUs (AMD EPYC).", "r²SCAN single point, at the higher cutoff and on the finer mesh, in our DFT code, 2 runs (241 atoms): 148 to 164 s each on 16 vCPUs (AMD EPYC).", "relaxations in r²SCAN and then in HSE06, in our DFT code (91 atoms): 209 s on 16 vCPUs (AMD EPYC).", "elastic bands in r²SCAN and then in HSE06, with their ends' relaxations, in our DFT code (91 atoms): 885 s on 16 vCPUs (AMD EPYC).", "HSE06 single point, in our DFT code (91 atoms): 80 s on 16 vCPUs (AMD EPYC).", "r²SCAN single points that test a closed shell against spin-polarised states, in our DFT code (241 atoms): 369 s on 16 vCPUs (AMD EPYC).", "r²SCAN and HSE06 single points that test a closed shell against spin-polarised states, in our DFT code, 2 runs (91 atoms): 350 to 512 s each on 16 vCPUs (AMD EPYC)."]}